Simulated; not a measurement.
{"formula": "ZrFe2", "space_group": "P6_3/mmc", "property": "Bader charges", "method": {"name": "r²SCAN, with Bader's analysis of the density", "program": "our DFT code", "known_error": "In our tests on over 100 crystals, our DFT code's and VASP's mean charges of an element differed by 0.01 e in the median, and by about 0.3 e at most, in perchlorates, where our DFT code's match a calculation with all the electrons."}, "notes": ["A Bader charge is not an oxidation state: in a salt it's usually smaller, and in an alloy it also counts how the atoms share the space.", "Our own script averages the atoms' charges, and gives any maximum of the density on a bond between two like atoms of a non-metal or metalloid to those atoms.", "Electrons between the atoms, as in an electride, count as an atom's unless the density has a maximum there.", "The remaining notes are on the crystal's structure and ground state.", "r²SCAN can give a metal moments that are too large, or that the real one lacks, and can choose the wrong order."], "structure": {"cell": {"a": 5.027, "c": 16.43}, "sites": [["Zr", "4e", 0, 0, 0.0946], ["Zr", "4f", "1/3", "2/3", 0.1563], ["Fe", "4f", "1/3", "2/3", 0.6237], ["Fe", "6g", 0.5, 0, 0], ["Fe", "6h", 0.8334, 0.6668, 0.25]], "relaxed_in": "r²SCAN", "starting_structure": "a calculated one from the Materials Project"}, "values": {"mean_charges_e": {"Zr": 1.32, "Fe": -0.66}, "mean_basin_volumes_Å3": {"Zr": 14.6, "Fe": 15.2}}, "ground_state": {"method": "r²SCAN", "program": "our DFT code", "energy_above_hull_meV_per_atom": 0, "magnetic_order": "ferrimagnetic"}, "run_times": {"this_property": ["Our DFT code, r²SCAN single point with Bader charges (24 atoms, 300 k-points, spin-polarised): 56 s on 16 vCPUs (AMD EPYC)."]}}